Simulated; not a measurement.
{"formula": "Cs4PbBr6", "space_group": "R-3c", "property": "an insulator's quasiparticle gap, as photoemission measures it", "method": {"name": "G₀W₀, starting from the crystal as relaxed in r²SCAN+rVV10", "program": "dft", "settings": {"start": "r²SCAN"}, "as_run": ["G₀W₀ from r²SCAN, by the DFT code, on the structure that r²SCAN+rVV10 relaxed in the DFT code, with the screening's full dependence on frequency and without spin–orbit coupling or phonons."], "by_quantity": ["band gap, least direct gap: G₀W₀ from r²SCAN"], "in_general": "One step of many-body perturbation theory corrects a starting functional's band edges for screened exchange and correlation. Excitons, phonons and spin–orbit coupling, which usually lower absorption edges, are left out. Started from r²SCAN it averaged 0.1 eV above 24 simple solids' measured gaps, and started from HSE06 0.3, scattering by 0.2. From r²SCAN, shallow filled d levels left gaps too narrow, by 1.4 eV in CuCl and 0.5 in ZnO, probably partly because our basis is incomplete. The DFT code calculates the quasiparticle levels. Our own scripts extrapolate them in plane waves and k-points, interpolate the corrections onto the crystal's denser bands, and for heavy atoms may estimate spin–orbit coupling from its effect in r²SCAN."}, "notes": ["G₀W₀ from r²SCAN, by the DFT code, on the structure that r²SCAN+rVV10 relaxed in the DFT code, with the screening's full dependence on frequency and without spin–orbit coupling or phonons."], "structure": {"cell": {"a": 13.597, "c": 17.244}, "sites": [["Cs", "6a", 0, 0, 0.25], ["Cs", "18e", 0.3769, 0, 0.25], ["Pb", "6b", 0, 0, 0], ["Br", "36f", 0.0297, 0.1948, 0.398]], "relaxed_in": "r²SCAN+rVV10", "starting_structure": "a measured one from the Crystallography Open Database"}, "values": {"band_gap_by_G₀W₀_from_r²SCAN_in_eV": 6.19, "least_direct_gap_by_G₀W₀_from_r²SCAN_in_eV": 6.2, "excess_of_the_least_direct_gap_over_the_band_gap_by_G₀W₀_from_r²SCAN_in_eV": 0.01}, "notes_on_the_results": {"notes": ["Band gap by G₀W₀: 6.19 eV, indirect, from the zone-boundary point k = (0, 0, 1.5) to Γ. The least direct gap is 6.20 eV, at Γ. Other k-points, in another valley or along a flat band, lie so near an edge in energy that whether the gap is direct is too close to tell. Taken at face value, the valence band is 0.01 eV lower at Γ than at the zone-boundary point k = (0, 0, 1.5). In r²SCAN+rVV10 the valence-band top is at Γ, where G₀W₀'s band is too near its own top to tell which is higher. Here k is in the reciprocal axes of the conventional cell.", "In r²SCAN without rVV10, G₀W₀'s two edge states lie 4.25 eV apart. With bare exact exchange in place of r²SCAN's exchange and correlation they would lie 10.3 eV apart, so screening takes back 4.1 eV. The quasiparticles' weights Z are 0.81 at the top and 0.84 at the bottom.", "Convergence: 8 k-points, with the screening and the empty bands cut off at 100 eV, give an unconverged 5.87 eV. Extrapolating the mesh, from 2 and 8 points, changes that by +0.01 eV. Extrapolating the basis, by runs with harder PAW files and cutoffs of up to 260 eV on a coarser mesh, and by a remainder that is fitted to higher cutoffs in small cells, changes it by +0.31 eV. The numerical error is about ±0.07 eV, mostly from the basis.", "Spin–orbit coupling narrows r²SCAN's gap by 0.77 eV. Its effect varies with k, and applied point by point it would leave G₀W₀ with about 5.40 eV."], "on_the_method": {"caveats": ["The numerical error is about ±0.07 eV, mostly from the basis."], "uncertainty_of_the_calculation": {"band gap": "0.07 eV"}}}, "run_times": {"this_calculation": ["G₀W₀@r²SCAN quasiparticle energies with their ground state, 2 runs (22 atoms): 24 s (2 k-points, 2,182 bands, 100 eV screening cutoff) and 45 s (1 k-point, 2,408 bands, 105 eV screening cutoff) on 16 vCPUs (AMD EPYC).", "G₀W₀@r²SCAN quasiparticle energies with their ground state, 3 runs (22 atoms): from 67 s (2×2×2 k-mesh, 2,182 bands, 100 eV screening cutoff) to 3.8 min (1 k-point, 8,921 bands, 260 eV screening cutoff) on 60 vCPUs (AMD EPYC), summing to 6.4 min.", "G₀W₀@r²SCAN quasiparticle energies with their ground state (22 atoms, 1 k-point, 2,182 bands, 100 eV screening cutoff): 91 s on 4 vCPUs (Intel Xeon).", "r²SCAN single point (22 atoms, 3×3×3 k-mesh): 33 s on 4 vCPUs (Intel Xeon).", "r²SCAN single point (22 atoms, 54 k-points): 18 s on 16 vCPUs (Intel Xeon).", "r²SCAN single point with band energies, 2 runs (22 atoms, 3×3×3 k-mesh): 6 s (bands at 6 k-points) and 12 s (bands at 24 k-points) on 16 vCPUs (AMD EPYC).", "r²SCAN single point with band energies (22 atoms, 3×3×3 k-mesh, bands at 2 k-points): 21 s on 4 vCPUs (Intel Xeon).", "r²SCAN+SOC single point with band energies (22 atoms, 3×3×3 k-mesh, with a search for the band edges over many further k-points): 23 s on 16 vCPUs (AMD EPYC).", "r²SCAN+rVV10 single point with band energies (22 atoms, 3×3×3 k-mesh, bands at 2 k-points): 6 s on 16 vCPUs (AMD EPYC).", "Together these used 7.1 vCPU-hours."]}}